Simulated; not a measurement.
{"formula": "Cs2SrP2O7", "space_group": "C2/c", "property": "Bader charges", "method": {"name": "r²SCAN, with Bader's analysis of the density", "program": "our DFT code", "known_error": "In our tests on over 100 crystals, our DFT code's and VASP's mean charges of an element differed by 0.01 e in the median, and by about 0.3 e at most, in perchlorates, where our DFT code's match a calculation with all the electrons."}, "notes": ["A Bader charge is not an oxidation state: in a salt it's usually smaller, and in an alloy it also counts how the atoms share the space.", "Our own script averages the atoms' charges, and gives any maximum of the density on a bond between two like atoms of a non-metal or metalloid to those atoms.", "The remaining notes are on the crystal's structure and ground state.", "The gap in r²SCAN is typically 20 to 30% too narrow, by our tests."], "structure": {"cell": {"a": 10.58, "b": 6.079, "c": 13.522, "beta": 106.37}, "sites": [["Cs", "8f", 0.144, 0.2737, 0.6666], ["Sr", "4c", 0.25, 0.25, 0], ["P", "8f", 0.0351, 0.232, 0.3676], ["O", "4e", 0, 0.3278, 0.25], ["O", "8f", 0.0975, 0.2096, 0.1099], ["O", "8f", 0.1059, 0.0132, 0.3699], ["O", "8f", 0.1208, 0.4145, 0.4281]], "relaxed_in": "r²SCAN", "starting_structure": "a measured one from the Crystallography Open Database"}, "values": {"mean_charges_e": {"Cs": 0.88, "Sr": 1.71, "P": 3.85, "O": -1.6}, "mean_basin_volumes_Å3": {"Cs": 33.3, "Sr": 17.5, "P": 2.9, "O": 17.0}}, "ground_state": {"method": "r²SCAN", "program": "our DFT code", "energy_above_hull_meV_per_atom": 0, "magnetic_order": "none"}, "run_times": {"this_property": ["Our DFT code, r²SCAN single point with Bader charges (24 atoms, 100 k-points): 17 s on 16 vCPUs (AMD EPYC)."]}}